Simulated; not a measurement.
{"formula": "Mn3Si2Te6", "space_group": "P-31c", "property": "electronic permittivity and Born charges", "method": {"name": "HSE06 perturbation theory, with the ions held, on the structure from r²SCAN+rVV10, in its magnetic order", "program": "dft", "known_error": "In our tests of HSE06 on 15 magnetic insulators, beside four in which it gave no value or didn't finish, the electronic permittivity was typically 6% from the measured one, and no crystal's mean error was much over 10%, except in two compounds of Eu, whose values were 20 and 51% too high."}, "notes": ["The indices and the reflectance, at normal incidence, hold well below the gap and above the vibrations, and the polarisability is by Clausius and Mossotti's relation. A single permittivity is a mean over directions, and the single index and the reflectance follow from the mean electronic permittivity. The principal indices are listed lowest first, and the birefringence is their spread.", "Tensors have x along a and y in the plane of a and b, and a Born tensor is that of the atom at its site's listed position, with a row for each direction of the field. An element's sites are numbered in the structure's order.", "The structure's stability wasn't tested in HSE06.", "The values leave out spin–orbit coupling.", "The remaining notes are on the crystal's structure and ground state.", "Without a U, the gap in r²SCAN+rVV10 of a compound with moments on an open d shell can be several times too narrow.", "With spin–orbit coupling a gap in r²SCAN+rVV10 is usually too narrow, so it needn't be nearer the real one than the gap without.", "r²SCAN+rVV10 can choose the wrong magnetic order, or give one to a crystal that really has none."], "caution": "Some of these results are doubtful; see the notes after them.", "structure": {"cell": {"a": 7.026, "c": 14.075}, "sites": [["Mn", "2c", "1/3", "2/3", 0.25], ["Mn", "4f", "1/3", "2/3", 0.0018], ["Si", "4e", 0, 0, 0.0824], ["Te", "12i", 0.0024, 0.347, 0.6281]], "relaxed_in": "r²SCAN+rVV10", "starting_structure": "a calculated one from the Open Quantum Materials Database"}, "values": {"electronic_permittivity": 9.53, "refractive_index": 3.09, "principal_refractive_indices": [2.869, 3.192, 3.192], "birefringence": 0.323, "reflectance_below_the_gap": 0.261, "electronic_polarisability_Å3_per_formula_unit": 53.1, "electronic_permittivity_tensor": [[10.2, 0, 0], [0, 10.2, 0], [0, 0, 8.23]], "born_charges_e": [{"site": "Mn1", "mean": 2.98, "tensor": [[2.61, 0, 0], [0, 2.61, 0], [0, 0, 3.72]]}, {"site": "Mn2", "mean": 2.42, "tensor": [[2.65, -0.15, 0], [0.15, 2.65, 0], [0, 0, 1.96]]}, {"site": "Si", "mean": 1.72, "tensor": [[2.3, 0.4, 0], [-0.4, 2.3, 0], [0, 0, 0.55]]}, {"site": "Te", "mean": -1.87, "tensor": [[-2.33, 0.21, 0.45], [0.21, -1.84, 0.2], [0.54, -0.01, -1.45]]}]}, "ground_state": {"method": "r²SCAN+rVV10", "program": "dft", "energy_above_hull_meV_per_atom": 3, "magnetic_order": "ferrimagnetic"}, "notes_on_the_results": {"notes": ["Where the gap without exact exchange is narrow or closed, as it is here, HSE06's electronic permittivity can be far off.", "The remaining notes are on the crystal's structure and ground state.", "In rougher runs, whose k-points may differ, another magnetic order lies only 3.4 meV per Mn above the one that is given, and has a gap in r²SCAN+rVV10 that is about 0.4 eV wider.", "The ground state's band edges weren't searched for again with spin–orbit coupling, so its gap with that may be too wide."]}, "run_times": {"this_property": ["HSE06 single point (22 atoms, 18 k-points, spin-polarised): 84 s on 16 vCPUs (AMD EPYC).", "HSE06 DFPT permittivity and Born charges with their ground state (22 atoms, 18 k-points, further k-points of its own for the field's response, spin-polarised): 69 min on 32 vCPUs (AMD EPYC).", "Together these used 37 vCPU-hours."]}}